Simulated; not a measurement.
{"formula": "HfSbS", "space_group": "C2/m", "property": "orbital make-up of the electronic states", "method": {"name": "r²SCAN, with Löwdin's projections of the states", "program": "our DFT code", "known_error": "In our tests on 61 crystals, our DFT code and VASP agreed within 0.05 eV on a centre and 1 point on a share nine times in ten, but another choice of orbitals often changes a share by 10 to 60% of itself, and typically moves a centre by 0.1 eV, or by 0.3 for an early metal's d and 0.7 for a metal's p."}, "notes": ["Our DFT code projects the states on free atoms' orbitals, made orthogonal by Löwdin's method, and our own script averages over energy, so counts and shares are approximate.", "A shell's centre is the mean energy of the middle 80% of its filled states, over all its element's atoms, and its marks are the means around their 10% and 90% points. Its count includes its share of the bonds, so a formally empty shell has one too.", "Energies are from the Fermi level, and states are counted down to −17 eV. A shell may have gaps between its marks, so its centre is a mean and needn't be a level. Weight in a distant band can pull a mark far out, and the centre too.", "Densities of states are of both spins, and are converged to about 5%, except beside narrow peaks and in dips. Those at the Fermi level are averaged over about 0.1 eV, so beside a steep edge they take in its tail.", "The rest of the states lies in shells that aren't named, such as most elements' outer s, or in no orbital, as between the atoms. Most metals' empty p shells aren't projected on, so their neighbours' counts and shares take in part of that weight.", "These states are calculated without spin–orbit coupling, which would split Hf 5d and Sb 5p."], "structure": {"cell": {"a": 13.638, "b": 3.58, "c": 6.084, "beta": 107.87}, "sites": [["Hf", "4i", 0.1462, 0, 0.0741], ["Sb", "4i", 0.4926, 0, 0.7426], ["S", "4i", 0.2224, 0, 0.7435]], "relaxed_in": "r²SCAN", "starting_structure": "a calculated one from the Alexandria database"}, "values": {"filled_shells": {"Hf 5d": {"electrons_per_atom": 2.9, "centre_eV": null, "lower_mark_eV": null, "upper_mark_eV": -1.0}, "Sb 5s": {"electrons_per_atom": 1.7, "centre_eV": -9.44, "lower_mark_eV": -11.3, "upper_mark_eV": -4.5}, "Sb 5p": {"electrons_per_atom": 3.4, "centre_eV": -3.01, "lower_mark_eV": -6.7, "upper_mark_eV": -1.0}, "S 3p": {"electrons_per_atom": 4.5, "centre_eV": -4.12, "lower_mark_eV": -5.6, "upper_mark_eV": -2.3}}, "states_at_the_fermi_level_per_eV_per_atom": 0.3, "mean_states_per_eV_per_atom_in_ranges_from_the_fermi_level": {"−1.5 to 0 eV": 0.32, "−0.3 to 0 eV": 0.25, "0 to 0.3 eV": 0.29, "0 to 1.5 eV": 0.5}, "shares_at_the_fermi_level_percent": {"Hf 5d": 46, "Sb 5p": 35, "S 3p": 9, "Sb 5s": 5, "the rest": 4}, "states_at_the_fermi_level_per_eV_per_atom_of_its_element": {"Hf 5d": 0.41, "Sb 5s": 0.044, "Sb 5p": 0.31, "S 3p": 0.079}}, "ground_state": {"method": "r²SCAN", "program": "our DFT code", "energy_above_hull_meV_per_atom": 80, "magnetic_order": "none"}, "notes_on_the_results": {"notes": ["Part of Hf 5d lies far down, among the s bands, which pull its lower mark down to −10.1 eV, and can pull its centre too, which comes out at −3.80 eV, so neither is given as a value.", "Within 1.5 eV of the Fermi level the density of states, per eV and atom and averaged over about 0.1 eV, is highest (0.80) at +1.00 eV. Within 1.5 eV of the Fermi level it is lowest (0.18) at −0.70 eV."]}, "run_times": {"this_property": ["Our DFT code, r²SCAN single point with density of states (6 atoms, 600 k-points, 4,332-point k-mesh for the density of states): 27 s on 16 vCPUs (AMD EPYC)."]}}